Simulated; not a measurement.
{"formula": "Ba2ZnGe2O7", "space_group": "P-42_1m", "property": "point defect", "of": {"defect": "Sb on Ge's site"}, "method": {"name": "r²SCAN supercell at one k-point, searched from several starting structures in PBEsol, relaxed in VASP, given its energies by single points in our DFT code, corrected for its size, and set against HSE06's band edges", "program": "VASP 6.6.1 for the supercells' structures, with our DFT code for their energies, our DFT code for the band edges and the permittivity, and pydefect 0.10.1 for the correction", "known_error": "Twenty donors' levels were 0.15 eV from measured ones on average, but the seven deeper than 0.1 eV were 0.4 off and the worst 1.4; formation energies were 0.5 eV off for Schottky and Frenkel pairs, nearly all in halides, and a like calculation of neutral oxygen vacancies was 0.8 eV off. All those tests but the oxygen vacancies' had VASP's energies for the supercells, and not our DFT code's. The cells weren't relaxed again in our DFT code, which would usually change the energies only slightly. A capture's relaxation and emission peak are more sensitive to that."}, "notes": ["Charges from +1 to −1 were calculated, in a supercell of 48 atoms whose images lie 10.1 Å apart. There, at one mean-value k-point, away from Γ, VASP relaxed eleven defect structures with PBEsol, and then, with r²SCAN, the best at each charge that the defect held. A relaxation stops, often at its first step in the second functional, once it is predicted to gain under 4 meV more in the first or 8 meV in the second, and that gain is counted. One that runs out of steps may have up to 50 meV left. The size correction (after Kumagai and Oba) uses a static permittivity of 7.9 to 9.5 by axis.", "The remaining notes are on the crystal's structure and ground state.", "The gap in r²SCAN is typically 20 to 30% too narrow, by our tests."], "caution": "Some of these results are doubtful; see the notes after them.", "values": {"host_band_gap_eV": 5.04, "stable_charges": [1, 0, -1], "transition_levels": [{"charges": "+1/0", "above_valence_band_eV": 3.15, "below_conduction_band_eV": 1.89}, {"charges": "0/-1", "above_valence_band_eV": 3.56, "below_conduction_band_eV": 1.48}], "formation_energy_with_fermi_level_at_valence_band_top_eV": {"+1": -1.69, "0": 1.46, "-1": 5.02}, "formation_energy_with_fermi_level_in_mid_gap_eV": 0.83, "growth_for_these_energies": {"favours_the_defect": "most", "chemical_potentials_from_elements_at_0_K_eV": {"Sb": -0.33, "Ge": -1.58}, "in_equilibrium_with": ["solid ZnO from the Materials Project", "solid Ba₂Sb₂O₅ from the Materials Project", "solid BaSb₂O₆ from the Materials Project", "solid Ba₃ZnSb₂O₉ from the Materials Project"]}, "unpaired_electrons": {"+1": 0, "0": 1, "-1": 0}, "capture_of_a_carrier": {"charge_before": 0, "captures": "hole", "zero_phonon_line_eV": 3.15, "relaxation_energy_eV": 1.65, "mean_phonon_energy_meV": 49, "huang_rhys_factor": 33.6, "classical_barrier_to_nonradiative_capture_eV": 0.34, "emission_peak_if_radiative_eV": 1.5, "emission_width_at_300_K_eV": 0.78}}, "structure": {"cell": {"a": 8.364, "c": 5.574}, "sites": [["Ba", "4e", 0.1652, 0.6652, 0.4924], ["Zn", "2a", 0, 0, 0], ["Ge", "4e", 0.3587, 0.8587, 0.0387], ["O", "2c", 0, 0.5, 0.8421], ["O", "4e", 0.3614, 0.8614, 0.7295], ["O", "8f", 0.0798, 0.183, 0.8134]], "relaxed_in": "r²SCAN", "starting_structure": "a calculated one from the Materials Project"}, "ground_state": {"method": "r²SCAN", "program": "our DFT code", "energy_above_hull_meV_per_atom": 0, "magnetic_order": "none"}, "notes_on_the_results": {"notes": ["Aligned by the mean electrostatic potential, HSE06's valence-band top lies 0.92 eV below r²SCAN's, and its conduction-band bottom 0.37 eV above r²SCAN's, whose gap is 3.75 eV with the supercell's settings. Unless it is said below, a deep level stays put while those edges move, so its depth changes by that edge's shift.", "The formation energies and levels are from single points in our DFT code with r²SCAN, at the same k-point, on the structures that VASP relaxed: the perfect cell's and the defect's at charges of +1, 0 and −1. The elements' energies are our DFT code's too, as the chemical potentials are. The structures, the spins, the orbitals that decide which states count and the relaxation that follows a capture are VASP's. So are r²SCAN's own gap and band edges above, and the energy by which the perfect crystal traps a carrier, which therefore compares only roughly with the energies here.", "At a charge of +1, it has 4 O at 1.86 to 1.90 Å, where Ge had 4 O at 1.72 to 1.80 Å. At a charge of 0, with one unpaired electron and 92% of the atoms' spin on three O and one Sb, it has 4 O at 1.95 to 1.99 Å, where Ge had 4 O at 1.72 to 1.80 Å, and lies 0.3 Å off the site. At a charge of −1, it has 4 O at 2.01 to 2.08 Å, where Ge had 4 O at 1.72 to 1.80 Å, and lies 0.5 Å off the site.", "At a charge of 0 the defect can capture a hole from the valence-band top, which frees 3.15 eV. The atoms then move, by 4.1 amu^½ Å in mass-weighted distance, and give 1.65 eV to phonons, so the emission peaks at 1.50 eV. Of that relaxation, 0.40 eV is the correction for the cell's size, mostly for the ions' polarisation beyond it. The motion and its forces are only those within the cell. By the forces that set off that motion, the phonons' mean energy is 49 meV, and so the Huang–Rhys factor is 34. That makes the band 0.67 eV wide at half its height in the cold, and 0.78 eV at 300 K. The two states' parabolas cross 0.34 eV up, which is the classical barrier to capture without light. Any error in HSE06's gap passes into these energies. Stiff modes rule the phonons' mean energy, so the Huang–Rhys factor is a lower bound. The hole is taken from its band's edge, though by this method it first traps itself in this crystal, by 0.68 eV, which would lower the zero-phonon line by as much. In our tests in GaN, this method's emission peaks were 0.15 to 0.9 eV too low.", "O₂ is taken as no richer than at 1000 K and 1 bar, and all else is at 0 K. With the Fermi level less than 1.69 eV above the valence-band top, or less than 0.02 eV below the conduction-band bottom, its energy is below zero, so it would form until it had pushed the Fermi level back.", "Only the nearest neighbours are listed, so longer bonds may be left out. HSE06 often makes so wide a gap too narrow, by a few tenths of an eV or, in the widest, by over 2 eV, so levels may lie further from one edge or both than is given, and one just inside the true gap may be missed. The edges' error also passes into the formation energies of charged states, and of those with a shallow or localised carrier."]}, "run_times": {"this_property": ["Our DFT code, r²SCAN single point, 5 runs: from 20 s (24 atoms, 24 k-points) to 41 s (48 atoms, 1 k-point, spin-polarised) on 4 vCPUs, summing to 2.6 min.", "Our DFT code, HSE06 single point (24 atoms, 16 k-points): 74 s on 16 vCPUs (AMD EPYC).", "Our DFT code, r²SCAN single point with band energies (24 atoms, 54 k-points, bands at 4 k-points): 30 s on 4 vCPUs (AMD EPYC).", "Our DFT code, r²SCAN DFPT Γ-point phonons, permittivity and Born charges with their ground state (24 atoms, 24 k-points, further k-points of its own for the field's response): 79 s on 16 vCPUs (AMD EPYC).", "pydefect, finite-size charge corrections, 12 runs: 2 to 3 s each on 4 vCPUs (AMD EPYC), summing to 28 s.", "Its runs, timed or not, include those on the perfect crystal, and any on an element, but not those behind its hull of competing phases."]}}